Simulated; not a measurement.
{"material": "amorphous Fe₆₈Si₂₀B₁₂", "nominal_atomic_percent": {"B": 12.0, "Fe": 68.0, "Si": 20.0}, "how_its_cells_were_made": "The learned potential PET-OMat-S 1.0 cooled 4 melts of about 100 atoms (starting temperature 2500 to 2800 K) at 69 to 76 K/ps, with its pressure corrected to DFT's, to 45% of their starting temperature, and then to 300 K in a few ps. VASP, in r²SCAN at one k-point, with collinear spin from a ferromagnetic start, then relaxed each glass's atoms and volume at 0 K. So fast a quench leaves more disorder than a real glass has, and the composition may really crystallise or unmix.", "cell": "Number 3 of 4. One cell's values scatter about the glass's.", "atoms_in_the_cell": {"B": 12, "Fe": 68, "Si": 20}, "structure": {"method": "A learned potential's quench, relaxed in r²SCAN by VASP.", "cubic_cell_side_angstrom": 10.321, "positions_angstrom": {"B": [[7.47, 6.93, 7.54], [9.4, 4.2, 8.54], [2.69, 0.04, 2.03], [0.42, 7.75, 6.29], [5.28, 1.58, 5.55], [8.3, 9.76, 4.9], [2.38, 2.08, 7.28], [1.53, 6.87, 9.55], [8.81, 5.32, 9.78], [7.31, 2.82, 0.96], [9.65, 2.68, 7.77], [8.72, 8.08, 8.51]], "Fe": [[4.22, 0.73, 3.52], [9.95, 1.61, 1.74], [6.19, 9.28, 3.75], [2.06, 6.78, 4.87], [9.56, 6.31, 7.8], [5.91, 1.86, 2.22], [5.96, 7.38, 2.15], [7.48, 6.88, 9.66], [4.47, 1.54, 7.57], [10.07, 6.23, 4.97], [7.5, 4.83, 7.97], [1.53, 3.33, 1.41], [9.83, 7.27, 10.19], [3.63, 7.16, 0.48], [4.06, 5.99, 2.59], [3.06, 7.89, 8.63], [5.4, 6.5, 8.4], [6.06, 7.7, 6.04], [1.71, 8.71, 0.38], [3.41, 2.51, 5.25], [2.36, 9.36, 3.93], [10.29, 3.48, 3.72], [5.81, 3.38, 4.47], [4.25, 7.77, 4.41], [3.41, 4.07, 7.09], [6.84, 8.76, 8.28], [8.68, 8.35, 6.41], [6.92, 4.36, 10.11], [2.02, 4.76, 3.26], [0.55, 5.08, 9.79], [1.16, 3.75, 7.87], [8.04, 7.64, 3.94], [1.54, 6.23, 7.31], [1.77, 1.7, 3.22], [3.86, 10.09, 10.18], [0.51, 8.57, 8.33], [2.9, 2.55, 9.3], [0.2, 9.98, 6.29], [8.04, 6.1, 1.51], [7.8, 5.88, 5.78], [6.55, 2.64, 6.84], [8.22, 4.93, 3.56], [5.64, 5.02, 6.44], [2.59, 0.0, 8.12], [6.25, 4.37, 2.18], [4.38, 10.04, 5.62], [8.07, 2.52, 2.87], [7.02, 1.14, 4.51], [4.14, 4.07, 0.71], [5.91, 10.01, 1.34], [1.58, 0.86, 0.41], [6.64, 10.14, 6.36], [0.56, 1.13, 8.25], [3.88, 4.99, 4.8], [9.1, 3.9, 1.15], [10.32, 8.65, 4.33], [8.37, 10.17, 2.74], [9.58, 4.26, 6.39], [2.37, 8.62, 6.35], [3.65, 1.69, 1.26], [1.84, 7.41, 2.6], [8.18, 2.4, 9.22], [0.64, 2.25, 5.94], [8.77, 10.17, 8.46], [8.65, 1.3, 6.59], [5.61, 2.12, 10.14], [9.86, 7.95, 2.12], [3.06, 5.33, 9.09]], "Si": [[1.51, 4.45, 5.54], [5.53, 5.94, 0.47], [0.21, 2.71, 9.87], [2.22, 0.6, 5.66], [5.14, 3.88, 8.62], [2.15, 5.56, 1.02], [3.81, 6.67, 6.64], [6.6, 0.79, 8.51], [4.03, 8.73, 2.22], [4.69, 9.28, 7.73], [7.83, 0.78, 0.55], [9.68, 1.12, 4.28], [10.0, 9.84, 0.05], [10.31, 5.63, 2.39], [5.47, 8.31, 10.05], [7.78, 8.44, 1.23], [6.07, 6.03, 4.12], [0.67, 9.94, 2.38], [8.09, 3.2, 5.12], [3.88, 3.26, 2.97]]}}, "density": {"method": "The volume that VASP's r²SCAN gave after the learned potential's quench.", "known_error": "Against 31 measured amorphous metals it was 3% high on average, and its root-mean-square error in a change was 9%.", "g_per_cm3": 6.78}}